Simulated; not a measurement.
{"formula": "KSb2Se4", "space_group": "P-1", "property": "orbital make-up of the electronic states", "method": {"name": "r²SCAN+rVV10, with Löwdin's projections of the states", "program": "our DFT code", "known_error": "In our tests on 61 crystals, our DFT code and VASP agreed within 0.05 eV on a centre and 1 point on a share nine times in ten, but another choice of orbitals often changes a share by 10 to 60% of itself, and typically moves a centre by 0.1 eV, or by 0.3 for an early metal's d and 0.7 for a metal's p."}, "notes": ["Our DFT code projects the states on free atoms' orbitals, made orthogonal by Löwdin's method, and our own script averages over energy, so counts and shares are approximate.", "A shell's centre is the mean energy of the middle 80% of its filled states, over all its element's atoms, and its marks are the means around their 10% and 90% points. Its count includes its share of the bonds, so a formally empty shell has one too.", "Energies are from the valence-band top, and states are counted down to −17 eV. A shell may have gaps between its marks, so its centre is a mean and needn't be a level. Weight in a distant band can pull a mark far out, and the centre too.", "The shares of the highest filled and the lowest empty state are means over any states that are degenerate with them. Those within 0.3 eV can differ, since a flatter band nearby can outweigh that state.", "The rest of the states lies in shells that aren't named, such as most elements' outer s, or in no orbital, as between the atoms. Most metals' empty p shells aren't projected on, so their neighbours' counts and shares take in part of that weight.", "These states are calculated without spin–orbit coupling, which would split Sb 5p and Se 4p.", "The remaining notes are on the crystal's structure and ground state.", "The gap in r²SCAN+rVV10 is typically 20 to 30% too narrow, by our tests."], "structure": {"cell": {"a": 6.476, "b": 7.001, "c": 9.464, "alpha": 81.12, "beta": 84.72, "gamma": 74.46}, "sites": [["K", "2i", 0.1849, 0.1874, 0.0637], ["Sb", "2i", 0.1579, 0.1855, 0.5484], ["Sb", "2i", 0.4398, 0.6002, 0.6686], ["Se", "2i", 0.0852, 0.4913, 0.7211], ["Se", "2i", 0.2207, 0.8558, 0.3777], ["Se", "2i", 0.3182, 0.9348, 0.7786], ["Se", "2i", 0.392, 0.5988, 0.086]], "relaxed_in": "r²SCAN+rVV10", "starting_structure": "a calculated one from the Materials Project"}, "values": {"filled_shells": {"K 3p": {"electrons_per_atom": 6.0, "centre_eV": -13.93, "lower_mark_eV": -14.1, "upper_mark_eV": -13.7}, "Sb 5s": {"electrons_per_atom": 1.8, "centre_eV": -8.65, "lower_mark_eV": -13.4, "upper_mark_eV": -1.9}, "Sb 5p": {"electrons_per_atom": 2.6, "centre_eV": null, "lower_mark_eV": null, "upper_mark_eV": -1.6}, "Se 4p": {"electrons_per_atom": 4.5, "centre_eV": -2.54, "lower_mark_eV": -5.7, "upper_mark_eV": -0.7}}, "shares_within_0.3_eV_of_the_valence_band_top_percent": {"Se 4p": 80, "Sb 5s": 9, "Sb 5p": 8, "the rest": 3}, "shares_within_0.3_eV_of_the_conduction_band_bottom_percent": {"Se 4p": 47, "Sb 5p": 35, "Sb 5s": 5, "the rest": 13}, "shares_of_the_highest_filled_state_percent": {"Se 4p": 81, "Sb 5s": 10, "Sb 5p": 6, "the rest": 3}, "shares_of_the_lowest_empty_state_percent": {"Se 4p": 45, "Sb 5p": 39, "Sb 5s": 7, "the rest": 9}}, "ground_state": {"method": "r²SCAN+rVV10", "program": "our DFT code", "energy_above_hull_meV_per_atom": 0, "magnetic_order": "none"}, "notes_on_the_results": {"notes": ["Part of Sb 5p lies far down, among the s bands, which pull its lower mark down to −10.8 eV, and can pull its centre too, which comes out at −4.03 eV, so neither is given as a value.", "The highest energy at which K 3p holds most of the states is −13.71 eV, with no empty range between that and the next filled states."]}, "run_times": {"this_property": ["Our DFT code, r²SCAN+rVV10 single point with density of states (14 atoms, 48 k-points, 486-point k-mesh for the density of states): 69 s on 16 vCPUs (AMD EPYC)."]}}